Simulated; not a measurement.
{"formula": "HfP2O7", "space_group": "Pnnm", "property": "spin–orbit splittings at the band edges", "method": {"name": "r²SCAN with spin–orbit coupling", "program": "dft", "known_error": "In our tests on 11 semiconductors with no atom heavier than tellurium, r²SCAN's split-off energies were typically 5% under the measured ones (in Carrier and Wei, arXiv:cond-mat/0403409), while its gaps are usually too narrow, and its spin splittings have had only one test against measurement (Sakano et al., arXiv:1205.3005)."}, "notes": ["The bands, and so the gap, were made self-consistent with spin–orbit coupling, with no atom moved.", "The crystal has an inversion, which with time reversal keeps every level twofold, so no band's spins are split.", "The remaining notes are on the crystal's structure and ground state.", "The gap in r²SCAN is typically 20 to 30% too narrow, by our tests."], "caution": "The crystal's structure or ground state is in some doubt; see the notes after the results.", "values": {"r²SCAN_gap_without_the_coupling_eV": 5.58, "r²SCAN_gap_with_the_coupling_eV": 5.53, "valence_top_at": "Γ", "conduction_bottom_at": "Γ", "valence_spin_splitting_meV": 0, "valence_spin_splitting_coefficient_α_eV_Å": 0, "conduction_spin_splitting_meV": 0, "conduction_spin_splitting_coefficient_α_eV_Å": 0}, "structure": {"cell": {"a": 6.773, "b": 8.443, "c": 5.412}, "sites": [["Hf", "2a", 0, 0, 0], ["P", "4g", 0.1895, 0.3927, 0], ["O", "2c", 0, 0.5, 0], ["O", "4g", 0.1194, 0.223, 0], ["O", "8h", 0.1971, 0.9326, 0.268]], "relaxed_in": "r²SCAN", "starting_structure": "a guess, made by putting other elements into another crystal's structure, and relaxing or resizing it with learned potentials"}, "ground_state": {"method": "r²SCAN", "program": "dft", "energy_above_hull_meV_per_atom": 20, "magnetic_order": "none"}, "notes_on_the_results": {"notes": ["Without the coupling, neither edge is a threefold level that lies clear of the other bands, so no split-off energy is given.", "The remaining notes are on the crystal's structure and ground state.", "The crystal lies 20 meV per atom above another structure of this formula, one from the Materials Project in space group P2_1/c."]}, "run_times": {"this_property": ["r²SCAN+SOC single point with band energies (20 atoms, 36 k-points, with a search for the band edges over many further k-points): 16 s on 16 vCPUs (AMD EPYC)."]}}